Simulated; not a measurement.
{"formula": "BaSm2PtO5", "space_group": "P4/mbm", "property": "point defect", "of": {"defect": "Ba on Pt's site"}, "method": {"name": "DD-RSH-CAM supercell at one k-point, with the atoms held where r²SCAN left them after a search in PBEsol, and corrected for its size", "program": "VASP 6.6.1, with our DFT code for the band gap and the permittivities, and pydefect 0.10.1 for the correction"}, "notes": ["Charges from +2 to −2 were calculated, in a supercell of 72 atoms whose images lie 11.1 Å apart. There, at one mean-value k-point, away from Γ, VASP relaxed 13 defect structures with PBEsol, and then, with r²SCAN, the best at each charge that the defect held. A relaxation stops, often at its first step in the second functional, once it is predicted to gain under 4 meV more in the first or 8 meV in the second, and that gain is counted. One that runs out of steps may have up to 50 meV left. The size correction (after Kumagai and Oba) uses a static permittivity of 23 to 24 by axis.", "An electron that might trap itself beside it wasn't sought. Only the nearest neighbours are listed, so longer bonds may be left out.", "The remaining notes are on the crystal's structure and ground state.", "Sm is calculated as trivalent, with its 4f electrons held in the core, so their moment and levels are left out. Its PAW file is pslibrary's, regenerated with an added f projector that was set by agreement with VASP.", "Sm's empty 4f level may really lie below the conduction band, and narrow the gap.", "The gap in r²SCAN is usually too narrow, unless a real 4f level lies inside it.", "With spin–orbit coupling a gap in r²SCAN is usually too narrow, so it needn't be nearer the real one than the gap without.", "The ground state's values with spin–orbit coupling are our DFT code's without it, plus the changes that VASP finds in r²SCAN, since our DFT code can't add it with our PAW files that hold 4f electrons in the core."], "caution": "Some of these results are doubtful; see the notes after them.", "values": {"host_band_gap_eV": 4.85, "stable_charges": null, "transition_levels": [{"charges": "+1/0", "above_valence_band_eV": null, "below_conduction_band_eV": null}]}, "structure": {"cell": {"a": 6.683, "c": 5.915}, "sites": [["Ba", "2a", 0, 0, 0], ["Sm", "4h", 0.1734, 0.6734, 0.5], ["Pt", "2d", 0, 0.5, 0], ["O", "2b", 0, 0, 0.5], ["O", "8k", 0.3603, 0.8603, 0.256]], "relaxed_in": "r²SCAN", "starting_structure": "a measured one from the Crystallography Open Database"}, "ground_state": {"method": "r²SCAN", "program": "our DFT code", "energy_above_hull_meV_per_atom": 0, "magnetic_order_without_4f_moments": "none"}, "notes_on_the_results": {"notes": ["VASP then ran DD-RSH-CAM on three of the defect's structures and on the perfect cell, with the atoms held. Those are the states that were stable in r²SCAN or might become so, and the hybrid hasn't tested any other charge. The valence-band top is the perfect cell's highest level, moved by r²SCAN's step from its k-point to the true top, and the gap of 4.9 eV is DD-RSH-CAM's by our DFT code. These values leave out spin–orbit coupling, which narrows the ground state's gap by 0.14 eV. The 4f electrons of Sm are held in the core, so any band edge, level or trapping that they would bring is left out. DD-RSH-CAM's share of exact exchange falls from 100% at short range to 19% at long range, which is the inverse of the crystal's electronic permittivity, and is half way between at 0.3 Å. Where a band edge is made of d levels whose shell isn't full, DD-RSH-CAM's gap can be far too wide: by 1 to 3 eV in the monoxides from MnO to NiO (Liu et al., 2020, J. Phys.: Condens. Matter 32, 015502). In our tests it is 0.7 eV too wide in TiO₂, whose shell is empty, and in LiCoO₂, whose cobalt has no moment, it is 6.5 eV where HSE06 gives 4.2.", "The study in r²SCAN has these doubts. A hole traps itself beside it by 0.21 eV, and in the perfect crystal by 0.41 eV, so the defect hardly binds it, and the energy and levels at a charge of +1 aren't counted. The hybrid ran only on its structures, so a level beside a charge of +1 isn't settled here either.", "As the Fermi level rises through the gap, the defect's charge seems to go from +1 to 0. (+1/0) isn't settled, and came out 0.99 eV above the valence-band top and 3.87 eV below the conduction-band bottom. No negative state was found to be stable in the gap.", "Counting from the valence-band top, the study from r²SCAN's energies, in HSE06's gap of 3.9 eV, has (+1/0) at 0.21 eV. That puts (+1/0) 3.69 eV below HSE06's conduction-band bottom. That study's energy at a charge of +1 isn't plain r²SCAN's, whose self-interaction tends to spread a carrier. The trapped hole's energy is taken from its orbital, as calculated in the same structure without that carrier. Not all of that study's levels are settled.", "At a charge of 0, it has 6 O at 2.40 to 2.89 Å, where Pt had 4 O at 2.01 Å, and lies 0.9 Å off the site. At a charge of +1, with one unpaired electron and 64% of the atoms' spin on one O, it has 5 O at 2.39 to 2.91 Å, where Pt had 4 O at 2.01 Å, and lies 0.8 Å off the site.", "At a charge of +2, DD-RSH-CAM leaves a force of 1.7 eV/Å, net of any in the perfect cell, on an atom of a localised state that misses being stable by 0.28 eV, so that state might gain up to some tenths of an eV by relaxing.", "The remaining notes are on the crystal's structure and ground state.", "The ground state's band edges weren't searched for again with spin–orbit coupling, so its gap with that may be too wide."], "on_the_method": {"known_error": "This sort of defect wasn't checked systematically, but donors' levels deeper than 0.1 eV were 0.4 eV from measured ones on average, and anion vacancies' 0.2 eV."}}, "run_times": {"this_property": ["Our DFT code, r²SCAN DFPT permittivity and Born charges with their ground state (18 atoms, 36 k-points, 128-point k-mesh for the field's response in a reduced basis): 2.0 min on 16 vCPUs (AMD EPYC).", "Our DFT code, RPA@r²SCAN dielectric matrix at one q-point with its ground state (18 atoms, 2 k-points, 1,102 empty bands, 150 eV screening cutoff): 18 s on 16 vCPUs (AMD EPYC).", "Our DFT code, DD-RSH-CAM single point (18 atoms, 36 k-points): 58 s on 16 vCPUs (AMD EPYC).", "Our DFT code, DD-RSH-CAM's screened stand-in single point with band energies (18 atoms, 36 k-points, bands at 3 k-points): 97 s on 16 vCPUs (AMD EPYC).", "Our DFT code, r²SCAN single point (18 atoms, 36 k-points): 8 s on 4 vCPUs (AMD EPYC).", "Our DFT code, HSE06 single point with band energies (18 atoms, 36 k-points, bands at 3 k-points): 2.1 min on 16 vCPUs (AMD EPYC).", "Our DFT code, r²SCAN single point with band energies (18 atoms, 5×5×5 k-mesh, bands at 4 k-points): 15 s on 4 vCPUs (AMD EPYC).", "Our DFT code, r²SCAN DFPT Γ-point phonons, permittivity and Born charges with their ground state (18 atoms, 36 k-points, 128-point k-mesh for the field's response in a reduced basis): 4.1 min on 16 vCPUs (AMD EPYC).", "pydefect, finite-size charge corrections, 17 runs: 2 to 4 s each on 4 vCPUs, summing to 40 s.", "Its runs, timed or not, include those on the perfect crystal, and the semilocal search for the defect's structures."]}}